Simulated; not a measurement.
{"formula": "Ba4In3", "space_group": "C2/c", "property": "Bader charges", "method": {"name": "r²SCAN, with Bader's analysis of the density", "program": "our DFT code", "known_error": "In our tests on over 100 crystals, our DFT code's and VASP's mean charges of an element differed by 0.01 e in the median, and by about 0.3 e at most, in perchlorates, where our DFT code's match a calculation with all the electrons."}, "notes": ["Sites are numbered by element in the order of the structure's list, and are given only where an element's atoms differ by 0.05 e or more.", "A Bader charge is not an oxidation state: in a salt it's usually smaller, and in an alloy it also counts how the atoms share the space.", "Our own script averages the atoms' charges, and gives any maximum of the density on a bond between two like atoms of a non-metal or metalloid to those atoms.", "Electrons between the atoms, as in an electride, count as an atom's unless the density has a maximum there."], "caution": "The crystal's structure or ground state is in some doubt; see the notes after the results.", "structure": {"cell": {"a": 12.069, "b": 7.224, "c": 13.595, "beta": 107.53}, "sites": [["Ba", "8f", 0.0197, 0.2427, 0.0042], ["Ba", "8f", 0.193, 0.421, 0.8069], ["In", "4e", 0, 0.0294, 0.25], ["In", "8f", 0.2273, 0.0702, 0.4278]], "relaxed_in": "r²SCAN", "starting_structure": "a calculated one from the Open Quantum Materials Database"}, "values": {"mean_charges_e": {"Ba": 0.96, "In": -1.28}, "charges_of_unlike_sites_e": {"Ba1": 0.9, "Ba2": 1.03, "In1": -1.42, "In2": -1.22}, "mean_basin_volumes_Å3": {"Ba": 35.2, "In": 47.3}}, "ground_state": {"method": "r²SCAN", "program": "our DFT code", "energy_above_hull_meV_per_atom": 89, "magnetic_order": "none"}, "notes_on_the_results": {"notes": ["The remaining notes are on the crystal's structure and ground state.", "Another structure of this formula, one from Alexandria in space group R-3, lies 23 meV per atom below the crystal."]}, "run_times": {"this_property": ["Our DFT code, r²SCAN single point with Bader charges (14 atoms, 192 k-points): 29 s on 16 vCPUs (Intel Xeon)."]}}